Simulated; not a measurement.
{"formula": "Ag3PS4", "space_group": "P-43n", "property": "Pockels effect", "method": {"name": "r²SCAN perturbation theory for χ⁽²⁾, the Raman tensors, the Born charges and the vibrations at Γ, in a clamped cell at 0 K and at low optical frequency", "program": "The DFT code, with our own scripts for combining those by Veithen, Gonze and Ghosez's formula", "known_error": "In our tests on three crystals whose gaps in r²SCAN are under 1.5 eV, CdSe's r was 0.9 times the measured one, GaAs's 1.4 times, and CuCl's had the wrong sign."}, "notes": ["r is in Voigt's notation, with x, y and z along a, b and c. Symmetry gives the entries that aren't listed, and all change sign in the inverted crystal.", "Each largest value is over all polarisations of the light and directions of the field. The field's sense, which isn't given, is the one that makes r positive, and its parts' signs follow that.", "A field E changes the refractive index n by −n³rE/2.", "A direction in square brackets is a lattice vector's.", "The remaining notes are on the crystal's structure and ground state.", "r²SCAN puts Cu's and Ag's filled d levels too high, so such a compound's gap is typically 0.6 to 1.1 eV too narrow, and can close."], "structure": {"cell": {"a": 6.926}, "sites": [["Ag", "6c", 0.25, 0.5, 0], ["P", "2a", 0, 0, 0], ["S", "8e", 0.1718, 0.1718, 0.1718]], "relaxed_in": "r²SCAN", "starting_structure": "a calculated one from the Open Quantum Materials Database"}, "values": {"largest_r_pm_per_V": 4.19, "largest_n3r_pm_per_V": 72.6, "largest_n3r_over_the_permittivity_along_the_field_pm_per_V": 5.45, "of_the_largest_r": {"light_polarised": "along [111]", "field": "along [111]", "electrons_part_pm_per_V": 1.64, "ions_part_pm_per_V": 2.56, "clamped_permittivity_along_the_field": 13.3, "vibrations_that_give_most": [{"frequency_cm-1": 98, "part_pm_per_V": 1.43, "kinetic_energy": "58% on S and 33% on Ag"}, {"frequency_cm-1": 276, "part_pm_per_V": 0.61, "kinetic_energy": "80% on S and 17% on P"}, {"frequency_cm-1": 35, "part_pm_per_V": 0.28, "kinetic_energy": "91% on Ag"}]}, "r_pm_per_V": {"r41": -3.63}, "electrons_parts_pm_per_V": {"r41": -1.42}, "ions_parts_pm_per_V": {"r41": -2.21}, "refractive_index": 2.587}, "ground_state": {"method": "r²SCAN", "program": "dft", "energy_above_hull_meV_per_atom": 27, "magnetic_order": "none"}, "notes_on_the_results": {"notes": ["The electrons' response keeps r²SCAN's own gap, which is about 1.2 eV on its k-mesh, though a mesh can miss the band edges. The cell is clamped, as above its acoustic resonances, so the part that a piezoelectric strain adds is left out.", "The product n³r is largest for about the same light and field as r.", "The ratio of n³r to the clamped permittivity along the field is largest for about the same light and field as r.", "The remaining notes are on the crystal's structure and ground state.", "The crystal lies 27 meV per atom above another structure of this formula, a measured one (COD 1510028) in space group Pmn2_1."]}, "run_times": {"this_property": ["r²SCAN DFPT Raman tensors and χ⁽²⁾ with their ground state (16 atoms, 4×4×4 k-mesh, 6×6×6 k-mesh for the density and further k-points of its own for the field's response): 2.9 min on 16 vCPUs (AMD EPYC).", "r²SCAN DFPT Γ-point phonons, permittivity and Born charges with their ground state (16 atoms, 5×5×5 k-mesh, further k-points of its own for the field's response): 79 s on 16 vCPUs (AMD EPYC).", "Together these used 67 vCPU-minutes."]}}